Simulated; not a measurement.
{"formula": "Fe2CoRuSb8", "space_group": "P2/m", "property": "Bader charges", "method": {"name": "r²SCAN, with Bader's analysis of the density", "program": "our DFT code", "known_error": "In our tests on over 100 crystals, our DFT code's and VASP's mean charges of an element differed by 0.01 e in the median, and by about 0.3 e at most, in perchlorates, where our DFT code's match a calculation with all the electrons."}, "notes": ["Sites are numbered by element in the order of the structure's list, and are given only where an element's atoms differ by 0.05 e or more.", "A Bader charge is not an oxidation state: in a salt it's usually smaller, and in an alloy it also counts how the atoms share the space.", "Our own script averages the atoms' charges, and gives any maximum of the density on a bond between two like atoms of a non-metal or metalloid to those atoms.", "Electrons between the atoms, as in an electride, count as an atom's unless the density has a maximum there.", "The values leave out spin–orbit coupling.", "The remaining notes are on the crystal's structure and ground state.", "r²SCAN puts the magnetic metals Cr, Fe and Co too low in energy beside many of their compounds, so one that has been made can seem unstable, most of all where that element is among its competing phases.", "r²SCAN can give a metal moments that are too large, or that the real one lacks, and can choose the wrong order."], "caution": "The crystal's structure or ground state is in some doubt; see the notes after the results.", "structure": {"cell": {"a": 5.823, "b": 3.247, "c": 13.126, "beta": 89.74}, "sites": [["Fe", "2m", 0.4979, 0, 0.7537], ["Co", "1b", 0, 0.5, 0], ["Ru", "1f", 0, 0.5, 0.5], ["Sb", "2m", 0.3083, 0, 0.9296], ["Sb", "2m", 0.3195, 0, 0.4254], ["Sb", "2n", 0.1901, 0.5, 0.1778], ["Sb", "2n", 0.1928, 0.5, 0.6815]], "relaxed_in": "r²SCAN", "starting_structure": "a calculated one, made by putting other elements into a structure from the Materials Project or the Crystallography Open Database and relaxing it with the learned potential PET-OMat"}, "values": {"mean_charges_e": {"Fe": 0.06, "Co": -0.11, "Ru": -0.4, "Sb": 0.05}, "charges_of_unlike_sites_e": {"Sb1": 0.04, "Sb2": 0.13, "Sb3": -0.03, "Sb4": 0.05}, "mean_basin_volumes_Å3": {"Fe": 13.1, "Co": 13.5, "Ru": 18.3, "Sb": 23.8}}, "ground_state": {"method": "r²SCAN", "program": "our DFT code", "energy_above_hull_meV_per_atom": 74, "magnetic_order": "ferrimagnetic", "kind_of_order_is_decided_in_this_method": false}, "notes_on_the_results": {"notes": ["The remaining notes are on the crystal's structure and ground state.", "The magnetic order is undecided, since the lowest states are too close to rank with confidence."]}, "run_times": {"this_property": ["Our DFT code, r²SCAN single point with Bader charges (24 atoms, 192 k-points, spin-polarised): 2.5 min on 16 vCPUs (AMD EPYC)."]}}